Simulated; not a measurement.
{"formula": "Ba8BiSb3I4", "space_group": "R-3m", "property": "Mössbauer parameters", "of": {"nucleus": "121Sb"}, "method": {"name": "r²SCAN+rVV10", "program": "dft", "known_error": "In our tests its isomer shifts missed 16 measured ones by 0.5 mm/s on average, and its quadrupole couplings missed 83 measured ones of various elements, three of them Sb's, by 10% in the median."}, "notes": ["The parameters are for atoms at rest. Velocities are for the γ ray of 37.13 keV. The coupling is eQVzz, for the ground level's tabulated quadrupole moment Q of −543 mb (Stone, IAEA, INDC(NDS)-0833, 2021).", "The isomer shift is against InSb, from the density at the nucleus by a straight line that is fitted to the measured shifts of 16 sites. In our tests that line put InSb itself at +0.47 mm/s, and not at zero. How well it ranks similar crystals hasn't been tested.", "Spin–orbit coupling is left out, which can move the gradients at and beside Bi, Sb and I. In our tests it moved some heavy elements' by next to nothing, and Bi's in Bi₂Se₃ by over half.", "The remaining notes are on the crystal's structure and ground state.", "The ground state's two gaps alone don't show whether spin–orbit coupling has inverted the bands.", "Without spin–orbit coupling, the gap in r²SCAN+rVV10 of a compound of Pb, Bi or Po can be far wider than the real one, as it is in PbTe and Bi₂Te₃.", "With spin–orbit coupling a gap in r²SCAN+rVV10 is usually too narrow, unless the bands are inverted, so it needn't be nearer the real one than the gap without."], "values": {"sites": {"Sb": {"isomer_shift_mm_per_s": 1.16, "quadrupole_coupling_mm_per_s": -2.14, "Vzz_1e21_V_per_m2": 4.88, "asymmetry": 0.07, "Vzz_axis": "along c"}}}, "structure": {"cell": {"a": 10.129, "c": 24.539}, "sites": [["Ba", "6c", 0, 0, 0.2603], ["Ba", "18h", 0.1656, 0.8344, 0.5933], ["Bi", "3a", 0, 0, 0], ["Sb", "9e", 0.5, 0, 0], ["I", "3b", 0, 0, 0.5], ["I", "9d", 0.5, 0, 0.5]], "relaxed_in": "r²SCAN+rVV10", "starting_structure": "a calculated one from the Alexandria database"}, "ground_state": {"method": "r²SCAN+rVV10", "program": "dft", "energy_above_hull_meV_per_atom": 0, "magnetic_order": "none"}, "notes_on_the_results": {"notes": ["By Löwdin's projections, Sb's valence shell holds 1.53 s and 4.07 p electrons, of which the p orbital along the axis of Vzz holds 1.37 electrons, and the two across it 1.35 each on average. These counts move charge from anions to cations, so they compare only between sites with like neighbours, and to about 0.03 electron. In our tests an imbalance of under 0.2 electron followed the gradient poorly. In a few test crystals an s electron was worth about −19 mm/s of shift, and a p electron +1."]}, "run_times": {"this_property": ["r²SCAN+rVV10 single point with electric field gradients (16 atoms, 4×4×4 k-mesh): 20 s on 16 vCPUs (Intel Xeon).", "r²SCAN+rVV10 single point (16 atoms, 4×4×4 k-mesh): 17 s on 16 vCPUs (AMD EPYC).", "Together these used 9.9 vCPU-minutes."]}}